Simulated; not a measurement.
{"formula": "Ca2Rh5InB2", "space_group": "P4/mbm", "property": "orbital make-up of the electronic states", "method": {"name": "r²SCAN, with Löwdin's projections of the states", "program": "our DFT code", "known_error": "In our tests on 61 crystals, our DFT code and VASP agreed within 0.05 eV on a centre and 1 point on a share nine times in ten, but another choice of orbitals often changes a share by 10 to 60% of itself, and typically moves a centre by 0.1 eV, or by 0.3 for an early metal's d and 0.7 for a metal's p."}, "notes": ["Our DFT code projects the states on free atoms' orbitals, made orthogonal by Löwdin's method, and our own script averages over energy, so counts and shares are approximate.", "A shell's centre is the mean energy of the middle 80% of its filled states, over all its element's atoms, and its marks are the means around their 10% and 90% points. Its count includes its share of the bonds, so a formally empty shell has one too.", "Energies are from the Fermi level, and states are counted down to −12 eV, or −17 for In 5s, In 5p and B 2p. A shell may have gaps between its marks, so its centre is a mean and needn't be a level. Weight in a distant band can pull a mark far out, and the centre too.", "Densities of states are of both spins, and are converged to about 5%, except beside narrow peaks and in dips. Those at the Fermi level are averaged over about 0.1 eV, so beside a steep edge they take in its tail.", "The rest of the states lies in shells that aren't named, such as most elements' outer s, or in no orbital, as between the atoms. Most metals' empty p shells aren't projected on, so their neighbours' counts and shares take in part of that weight.", "The empty d shell of Ca is projected on for the shares, and not for the counts.", "The d shell of Ca is wide enough to take in part of the neighbours' states, so its weight at the Fermi level can be too high.", "These states are calculated without spin–orbit coupling, which would split In 5p."], "values": {"filled_shells": {"Rh 4d": {"electrons_per_atom": 8.4, "centre_eV": -2.54, "lower_mark_eV": -4.8, "upper_mark_eV": -1.1}, "In 5s": {"electrons_per_atom": 1.1, "centre_eV": -6.27, "lower_mark_eV": -7.9, "upper_mark_eV": -3.2}, "In 5p": {"electrons_per_atom": 2.3, "centre_eV": -2.96, "lower_mark_eV": -6.1, "upper_mark_eV": -0.7}, "B 2p": {"electrons_per_atom": 2.4, "centre_eV": -4.06, "lower_mark_eV": -5.7, "upper_mark_eV": -1.2}}, "states_at_the_fermi_level_per_eV_per_atom": 0.32, "mean_states_per_eV_per_atom_in_ranges_from_the_fermi_level": {"−1.5 to 0 eV": 0.81, "−0.3 to 0 eV": 0.33, "0 to 0.3 eV": 0.29, "0 to 1.5 eV": 0.3}, "shares_at_the_fermi_level_percent": {"Rh 4d": 56, "B 2p": 14, "In 5p": 9, "Ca 3d": 8, "the rest": 13}, "states_at_the_fermi_level_per_eV_per_atom_of_its_element": {"Ca 3d": 0.13, "Rh 4d": 0.35, "In 5s": 0.013, "In 5p": 0.28, "B 2p": 0.22}}, "structure": {"cell": {"a": 9.824, "c": 3.026}, "sites": [["Ca", "4g", 0.1775, 0.6775, 0], ["Rh", "2c", 0, 0.5, 0.5], ["Rh", "8j", 0.0694, 0.2287, 0.5], ["In", "2a", 0, 0, 0], ["B", "4g", 0.3786, 0.8786, 0]], "relaxed_in": "r²SCAN", "starting_structure": "a calculated one from the Alexandria database"}, "ground_state": {"method": "r²SCAN", "program": "our DFT code", "energy_above_hull_meV_per_atom": 0, "magnetic_order": "none"}, "notes_on_the_results": {"notes": ["Within 1.5 eV of the Fermi level the density of states, per eV and atom and averaged over about 0.1 eV, is highest (1.92) at −1.45 eV. Within 1.5 eV of the Fermi level it is lowest (0.23) at +0.35 eV."]}, "run_times": {"this_property": ["Our DFT code, r²SCAN single point with density of states, 2 runs (20 atoms, 192 k-points, 1,078-point k-mesh for the density of states): 47 to 62 s each on 16 vCPUs.", "Of these, the runs added for the analysis of the shells (methods run: r²SCAN) used 13 vCPU-minutes.", "Of these, the runs added for the analysis of the Fermi level (methods run: r²SCAN) used 17 vCPU-minutes.", "A calculation may also rest on runs that weren't added for it."]}}